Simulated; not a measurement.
{"formula": "C5H6BrClN4", "space_group": "C2/c", "property": "relaxed structure and formation energy", "method": {"name": "r²SCAN+rVV10", "program": "dft", "known_error": "On molecular and organic crystals with hydrogen in our tests, none with a Hubbard U, it put 14 formation energies 0.1 eV per atom below their measured enthalpies, and made volumes 5% too small, on average. Its competing phases and elements may have used any of our builds. Put on one zero, their energies agreed within 0.13 meV per atom in nine of ten, but about one magnetic run in fifty ended in another state."}, "notes": ["The hull is built from a list of measured and predicted phases of these elements, in the same method. Most of those were relaxed by a learned potential and then loosely by DFT, which in a few left the potential's cell as it was.", "The formation energy leaves out zero-point energy, which matters with so much hydrogen, and in our tests those of compounds rich in N–H bonds lay 0.06 to 0.19 eV per atom below their measured enthalpies.", "The cohesive energy is relative to free atoms, and not to free molecules.", "An organic compound can lie far above the hull and still keep, since its bonds change only over high barriers.", "The groups are judged by their atoms' distances, and leave out bonds to metals.", "A label such as C1 counts that element's sites, in the structure's order.", "The formation energy is relative to graphite, H₂ molecules, N₂ molecules, solid Br₂ and Cl₂ molecules.", "Our list of phases has no other structure of this formula, so none was compared.", "In a crystal of molecules, the gap in r²SCAN+rVV10 was typically 35 to 45% narrower than by G₀W₀ in our tests."], "structure": {"cell": {"a": 9.544, "b": 10.669, "c": 15.008, "beta": 105.15}, "sites": [["C", "8f", 0.1164, 0.0507, 0.3968], ["C", "8f", 0.1164, 0.354, 0.5371], ["C", "8f", 0.189, 0.4153, 0.482], ["C", "8f", 0.1921, 0.3421, 0.6318], ["C", "8f", 0.2186, 0.2461, 0.7827], ["H", "8f", 0.0763, 0.0382, 0.1979], ["H", "8f", 0.0742, 0.0133, 0.5877], ["H", "8f", 0.0482, 0.2225, 0.6613], ["H", "8f", 0.1712, 0.1631, 0.8056], ["H", "8f", 0.1686, 0.2736, 0.2156], ["H", "8f", 0.2164, 0.3232, 0.8302], ["N", "8f", 0.0184, 0.0023, 0.1363], ["N", "8f", 0.1357, 0.2761, 0.6899], ["N", "8f", 0.1776, 0.1046, 0.3355], ["N", "8f", 0.1782, 0.0387, 0.488], ["Br", "8f", 0.0686, 0.2818, 0.0066], ["Cl", "8f", 0.1084, 0.4347, 0.3648]], "relaxed_in": "r²SCAN+rVV10", "before_relaxation": {"source": "a measured one from the Crystallography Open Database", "space_group": "C2/c", "cell": {"a": 9.648, "b": 10.803, "c": 15.116, "beta": 105.26}, "sites": [["C", "8f", 0.1183, 0.052, 0.3977], ["C", "8f", 0.1179, 0.3538, 0.5368], ["C", "8f", 0.1884, 0.4156, 0.4826], ["C", "8f", 0.1936, 0.3406, 0.6306], ["C", "8f", 0.2202, 0.2447, 0.7809], ["H", "8f", 0.061, 0.0314, 0.1836], ["H", "8f", 0.063, 0.0089, 0.5945], ["H", "8f", 0.069, 0.235, 0.6675], ["H", "8f", 0.1791, 0.1711, 0.8022], ["H", "8f", 0.1797, 0.2717, 0.2186], ["H", "8f", 0.2164, 0.3146, 0.8216], ["N", "8f", 0.0153, 0.0035, 0.1353], ["N", "8f", 0.1384, 0.2746, 0.6883], ["N", "8f", 0.1769, 0.1071, 0.3366], ["N", "8f", 0.1797, 0.0381, 0.4883], ["Br", "8f", 0.0656, 0.2832, 0.0067], ["Cl", "8f", 0.1073, 0.437, 0.3665]]}}, "values": {"formation_energy_eV_per_atom": -0.128, "energy_above_hull_meV_per_atom": 236, "cohesive_energy_eV_per_atom": 4.51, "band_gap_eV": 3.51, "gap_is_direct": true, "least_direct_gap_eV": 3.51, "density_g_per_cm3": 2.14, "volume_Å3_per_atom": 10.85, "magnetic_order": "none", "covalent_groups_of_non_metals_per_formula_unit": {"C5H6BrClN4": 1}, "dimensions_of_bonding": 0, "is_polar": false, "nearest_neighbours_Å": {"H–N": 1.01, "C–H": 1.09, "C–N": 1.32, "C–C": 1.37, "C–Cl": 1.74, "C–Br": 1.88}, "neighbours": {"C1": "3 N (1 at 1.34 and 2 at 1.35 Å)", "C2": "2 C at 1.37 and 1.42 Å (116° apart) and 1 Br at 1.88 Å", "C3": "1 N at 1.32 Å, 1 C at 1.37 Å (N–C–C 124°) and 1 Cl at 1.74 Å", "C4": "2 N at 1.34 Å and 1 C at 1.42 Å", "C5": "3 H at 1.09 Å and 1 N at 1.45 Å", "H1 and H2": "1 N at 1.02 Å, facing 1 N at 2.02 to 2.16 Å (N–H···N 173 to 177°)", "H3": "1 N at 1.01 Å, facing 1 N at 2.43 Å (N–H···N 132°)", "H4, H5 and H6": "1 C at 1.09 Å", "N1": "2 H at 1.02 Å (117° apart) and 1 C at 1.35 Å", "N2": "1 H at 1.01 Å and 2 C at 1.34 and 1.45 Å (C–N–C 122°)", "N3 and N4": "2 C at 1.32 to 1.35 Å (116 to 117° apart)", "Br": "1 C at 1.88 Å", "Cl": "1 C at 1.74 Å"}, "lowest_mixture_of_other_formulas": [{"formula": "NH4Cl", "space_group": "P-43m", "share_of_atoms": 0.353, "formation_energy_eV_per_atom": -0.706, "structure_is_from": "the Materials Project"}, {"formula": "C", "share_of_atoms": 0.294}, {"formula": "N2", "space_group": "P4_2/mnm", "share_of_atoms": 0.147, "formation_energy_eV_per_atom": -0.047, "structure_is_from": "the Materials Project"}, {"formula": "NH4Br3", "space_group": "Pnma", "share_of_atoms": 0.118, "formation_energy_eV_per_atom": -0.467, "structure_is_by_analogy": true}, {"formula": "NH4Br", "space_group": "P-43m", "share_of_atoms": 0.088, "formation_energy_eV_per_atom": -0.6, "structure_is_from": "the Materials Project"}], "energy_above_that_mixture_meV_per_atom": 236}, "measured": ["Measured at 120 K: a = 9.648 Å, b = 10.803 Å, c = 15.116 Å and β = 105.26° (Walji et al., Acta Crystallographica E, 2007; COD 2213676). The relaxed volume is 3.0% smaller. In the measured cell, the relaxed fractional coordinates put every atom but H within 0.05 Å of its measured place, and every H within 0.24 Å. A measured place of H is often rough, above all where it was found with X-rays, which hardly see H and put it too near the atom that it is bonded to.", "Measured: volume 11.18 Å³/atom (120 K, diffraction)."], "notes_on_the_results": {"notes": ["DFT reaches this structure both by itself and after a learned potential has taken the relaxation's first steps. No distortion of lower symmetry was looked for, except any that an order of spins or orbitals brings, so the crystal may be unstable against one.", "The strongest bonds, judged by their lengths, form separate C₅H₆N₄BrCl groups, and the shortest contact between those is H–N at 2.02 Å. Between atoms other than H it is N–N at 3.04 Å.", "No moments survive from a start with parallel spins.", "The band gap is direct, at a point near k = (0, 0.53, 0). The valence bands are as high at a point near k = (0.23, 0.5, −0.17), to within 0.01 eV. Here k is in the reciprocal axes of the conventional cell."]}, "run_times": {"relaxation_and_ground_state": ["The learned potential PET-MAD, first guess at the structure, which DFT may not use (68 atoms): 43 s on 4 vCPUs (AMD EPYC).", "r²SCAN+rVV10 single point, 2 runs (68 atoms, spin-polarised): 13 s (18 k-points) and 17 s (12 k-points) on 16 vCPUs.", "r²SCAN+rVV10 relaxation, 4 runs (68 atoms): from 11 s (9 k-points, 6 steps) to 71 s (12 k-points, 13 steps) on 16 vCPUs, summing to 2.7 min.", "r²SCAN+rVV10 single point with band energies, 3 runs (68 atoms, 18 k-points): from 24 s (bands at 15 k-points) to 42 s (bands at 60 k-points) on 16 vCPUs (Intel Xeon), summing to 92 s.", "Together these used 78 vCPU-minutes."]}}